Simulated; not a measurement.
{"formula": "Fr2PtSe2", "space_group": "Immm", "property": "refractive index and optical absorption", "method": {"name": "r²SCAN+rVV10 by independent particles, moved to HSE06's gap, without excitons, local fields, phonons or spin–orbit coupling", "program": "dft", "known_error": "In our tests on 54 crystals with direct gaps over 1.2 eV, it missed the refractive index measured below the gap by 3% on average, while Abbe numbers were about a quarter too high, and absorption near the edge was often only half the measured."}, "notes": ["If p, d or f levels of Pt form a band edge, spin–orbit coupling mixes them, which can brighten a weak or forbidden transition, though not one that parity forbids, and can shrink the spread between polarisations.", "The onsets share the error of HSE06's gap. In our tests on nine compounds of Pd, Pt or Ir without moments, none an oxide, fluoride or chloride, HSE06 missed the measured gap by 0.3 eV on average, either way.", "Coordinates of k are in the reciprocal axes of the conventional cell.", "The remaining notes are on the crystal's structure and ground state.", "Nearly all the compounds of Fr from which the hull is built are copies of like elements' compounds, so a missing competing phase is likelier than usual.", "The gap in r²SCAN+rVV10 is typically 20 to 30% too narrow, by our tests."], "structure": {"cell": {"a": 3.856, "b": 7.837, "c": 10.865}, "sites": [["Fr", "4i", 0, 0, 0.3047], ["Pt", "2b", 0, 0.5, 0.5], ["Se", "4g", 0, 0.2041, 0]], "relaxed_in": "r²SCAN+rVV10", "starting_structure": "a guess, made by putting other elements into another crystal's structure, with its cell estimated from like compounds, by learned potentials and a fit to DFT's volumes"}, "values": {"refractive_index_at_long_wavelengths": 2.45, "electronic_permittivity": 6.01, "refractive_index_at_589_nm": 2.68, "refractive_index_at_589_nm_by_polarisation": {"along a": 3.08, "along b": 2.62, "along c": 2.29}, "birefringence_at_long_wavelengths": 0.561, "birefringence_at_589_nm": 0.8, "abbe_number": null, "onset_of_direct_absorption_at_1_per_μm_eV": 2.51, "onset_above_band_gap_eV": 0.62, "onset_of_direct_absorption_at_10_per_μm_eV": 3.11, "direct_absorption_at_589_nm_per_μm": 0, "efficiency_of_an_ideal_solar_cell_0.5_μm_thick_by_direct_absorption_percent": 9.1}, "ground_state": {"method": "r²SCAN+rVV10", "program": "dft", "energy_above_hull_meV_per_atom": 0, "magnetic_order": "none"}, "notes_on_the_results": {"notes": ["Every transition is moved up by 0.66 eV, which makes the least direct gap 2.40 eV, as in HSE06. The band gap in HSE06 is 1.89 eV, and without phonons nothing is absorbed between the two.", "The transition across r²SCAN+rVV10's least direct gap, at the zone-boundary point k = (0.5, 0.5, 0.5), is weak: its Kane energy 2|p|²/m is 0.01 eV, as a mean over polarisations (0.04 along a, 0.00 along b and 0.00 along c). The first transition at that point whose mean Kane energy is 1 eV or more lies 1.60 eV higher.", "Some polarisation reaches 1 per μm at 2.44 eV, and at 2.54 eV all of them do, a spread of 0.10 eV. By axis, it is first reached at 2.44 eV along a, 2.53 eV along b and 2.54 eV along c.", "Up to 9 eV, the mean ε₂, smoothed by 0.1 eV, has peaks of 10 at 3.5 eV and 6.9 at 5.8 eV.", "The mean index rises by 0.2929 from 656 to 486 nm, for an Abbe number of 5.8, which doesn't count, since the crystal absorbs at or near those wavelengths.", "Sunlight (AM1.5G) offers 17.1 mA/cm² above the band gap of 1.89 eV, of which a film 500 nm thick on a mirror, with no reflection at its front, absorbs 6.3 by direct transitions. With only the radiative loss of a perfect absorber with that gap, a film's efficiency would be 9.1%. With so indirect a gap a real film also absorbs with a phonon's help, as silicon does, and could be far more efficient."]}, "run_times": {"this_property": ["HSE06 single point with band energies (5 atoms, 128 k-points, bands at 3 k-points): 27 s on 16 vCPUs (Intel Xeon).", "r²SCAN+rVV10 single point with independent-particle optics, 2 runs (5 atoms, 135 k-points): 30 s (1 k-point for the optics, 16 empty bands) and 3.3 min (34 empty bands, k·p interpolation between the k-points) on 4 vCPUs (Intel Xeon).", "Together these used 23 vCPU-minutes."]}}